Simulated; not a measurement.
{"formula": "Zn2NiTeO6", "space_group": "C2/c", "property": "refractive index and optical absorption", "method": {"name": "r²SCAN+U by independent particles, moved to HSE06's gap, without excitons, local fields, phonons or spin–orbit coupling", "program": "dft", "known_error": "We have no test on magnets, and in our tests on 54 other crystals with direct gaps over 1.2 eV, it missed the refractive index measured below the gap by 3% on average."}, "notes": ["In a magnet one shift for all transitions is crude, and those within an ion's own shell, which colour many such crystals, are missing. If p, d or f levels of Te form a band edge, spin–orbit coupling mixes them, which can brighten a weak or forbidden transition, though not one that parity forbids, and can shrink the spread between polarisations.", "The onsets share the error of HSE06's gap. In our tests on 44 magnetic insulators of 3d metals, HSE06 missed the measured gap, mostly an edge of absorption, by 0.7 eV on average, and was usually too wide.", "The remaining notes are on the crystal's structure and ground state.", "In our tests on oxides of divalent Mn or Ni, the gap in r²SCAN with a U was mostly too narrow, by up to 1.8 eV.", "r²SCAN+U can choose the wrong magnetic order, or give one to a crystal that really has none."], "caution": "The crystal's structure or ground state is in some doubt; see the notes after the results.", "structure": {"cell": {"a": 10.149, "b": 8.578, "c": 5.352, "beta": 111.36}, "sites": [["Zn", "8f", 0.2048, 0.091, 0.3667], ["Ni", "4e", 0, 0.4126, 0.25], ["Te", "4e", 0, 0.7572, 0.25], ["O", "8f", 0.1066, 0.4073, 0.9898], ["O", "8f", 0.1155, 0.087, 0.9783], ["O", "8f", 0.1243, 0.2591, 0.5375]], "relaxed_in": "r²SCAN+U (U = 2.4 eV on Ni)", "starting_structure": "a calculated one from the Alexandria database"}, "values": {"refractive_index_at_long_wavelengths": 2.02, "electronic_permittivity": 4.06, "refractive_index_at_589_nm": 2.07, "refractive_index_at_589_nm_by_polarisation": {"at 39° from a": 2.05, "at 18° from c": 2.08, "along b": 2.09}, "birefringence_at_long_wavelengths": 0.04, "birefringence_at_589_nm": 0.036, "abbe_number": null, "onset_of_direct_absorption_at_1_per_μm_eV": 3.14, "onset_above_band_gap_eV": 0.91, "onset_of_direct_absorption_at_10_per_μm_eV": 4.35, "direct_absorption_at_589_nm_per_μm": 0, "efficiency_of_an_ideal_solar_cell_0.5_μm_thick_by_direct_absorption_percent": 3.4}, "ground_state": {"method": "r²SCAN+U", "program": "dft", "energy_above_hull_meV_per_atom": 46, "magnetic_order": "ferromagnetic", "kind_of_order_is_decided_in_this_method": false}, "notes_on_the_results": {"notes": ["Every transition is moved up by 1.05 eV, which makes the least direct gap 2.30 eV, as in HSE06. The band gap in HSE06 is 2.23 eV, and without phonons nothing is absorbed between the two.", "The transition across r²SCAN+U's least direct gap, at Γ, is forbidden or nearly so: its Kane energy 2|p|²/m is under 0.01 eV. The first transition at that point whose mean Kane energy is 1 eV or more lies 0.80 eV higher.", "Direct absorption that is under 1 per μm, but can still matter in a thick piece, begins at the least direct gap of 2.30 eV.", "Some polarisation reaches 1 per μm at 3.09 eV, and at 3.44 eV all of them do, a spread of 0.36 eV. The first polarisation lies at 5° from a and the last nearly perpendicular to the ab plane, 78° apart.", "Up to 9 eV, the mean ε₂, smoothed, has a peak of 2.9 at 6.2 eV.", "The mean index rises by 0.0514 from 656 to 486 nm, for an Abbe number of 20.9, which doesn't count, since the crystal absorbs at or near those wavelengths.", "Sunlight (AM1.5G) offers 10.2 mA/cm² above the band gap of 2.23 eV, of which a film 500 nm thick on a mirror, with no reflection at its front, absorbs 2.0 by direct transitions. With only the radiative loss of a perfect absorber with that gap, a film's efficiency would be 3.4%.", "The remaining notes are on the crystal's structure and ground state.", "The magnetic order is undecided, since the lowest states are too close to rank with confidence.", "The gap depends on the order: in r²SCAN+U and on the same k-points, another state, with opposed spins and no net moment, has a gap that is 0.07 eV wider."]}, "run_times": {"this_property": ["HSE06 single point with band energies (20 atoms, 36 k-points, bands at 5 k-points, spin-polarised): 57 s on 16 vCPUs (AMD EPYC).", "r²SCAN+U single point with independent-particle optics, 2 runs (20 atoms, 224 k-points, spin-polarised): 50 s (1 k-point for the optics, 35 empty bands) and 15 min (62 empty bands) on 16 vCPUs (AMD EPYC).", "Together these used 4.5 vCPU-hours."]}}